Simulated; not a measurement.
{"formula": "Ba3GaSn3", "space_group": "C2/m", "property": "plasma frequency and Fermi velocity", "method": {"name": "r²SCAN", "program": "The DFT code and BoltzTraP2 26.3.1", "known_error": "In our tests on 28 metals, its plasma frequencies missed the measured ones by 13% in the median and were mostly too high, most of all in the magnets Fe and FeSn, at 1.7 and 2.6 times the measured."}, "notes": ["BoltzTraP2 interpolated the bands from 2378 irreducible k-points. The sums over the Fermi surface are at 300 K, without spin–orbit coupling. The plasma frequency is Drude's, unscreened. All electrons are taken to have one mean free path λ, which isn't calculated. Correlations that make electrons heavier are left out."], "values": {"plasma_frequency_eV": 1.23, "rms_fermi_velocity_1e5_m_per_s": 2.52, "resistivity_times_mean_free_path_1e-16_ohm_m2": 91.5, "lowest_plasma_frequency_eV": 0.71, "highest_plasma_frequency_eV": 1.67, "resistivity_times_mean_free_path_along_best_axis_1e-16_ohm_m2": 58.1, "resistivity_times_mean_free_path_along_worst_axis_1e-16_ohm_m2": 206}, "structure": {"cell": {"a": 12.841, "b": 5.107, "c": 16.22, "beta": 109.98}, "sites": [["Ba", "4i", 0.0215, 0, 0.3895], ["Ba", "4i", 0.1039, 0, 0.9217], ["Ba", "4i", 0.2342, 0, 0.2334], ["Ga", "4i", 0.2794, 0, 0.608], ["Sn", "4i", 0.3297, 0, 0.4532], ["Sn", "4i", 0.3966, 0, 0.9222], ["Sn", "4i", 0.4707, 0, 0.7651]], "relaxed_in": "r²SCAN", "starting_structure": "a calculated one from the Alexandria database"}, "ground_state": {"method": "r²SCAN", "program": "dft", "energy_above_hull_meV_per_atom": 46, "magnetic_order": "none"}, "notes_on_the_results": {"notes": ["The plasma frequency is 1.67 eV along b, 1.12 at 16° from the normal to the ab plane and 0.71 at 16° from a, with a root mean square of 1.23. On their own k-mesh, these sums have 0.33 states per eV and atom at the Fermi level.", "The resistivity times λ is 58.1 × 10⁻¹⁶ Ω m² along b, 93.3 at 14° from the normal to the ab plane and 206 at 14° from a, with a harmonic mean of 91.5."]}, "run_times": {"this_property": ["r²SCAN single point with band energies, 10 runs (14 atoms, 108 k-points): from 16 s (bands at 43 k-points) to 2.1 min (bands at 1,189 k-points) on 16 vCPUs (AMD EPYC), summing to 10 min.", "BoltzTraP2, band interpolation and Boltzmann transport, 5 runs (14 atoms, 7 bands): from 2 s (43 irreducible k-points) to 26 s (2,378 irreducible k-points) on 4 vCPUs (AMD EPYC), summing to 36 s.", "Together these used 2.8 vCPU-hours."]}}